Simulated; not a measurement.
{"formula": "PbMoP2O8", "space_group": "C2/c", "property": "magnetic ordering temperature, exchange couplings and magnons", "method": {"name": "r²SCAN+U (U = 2.7 eV on Mo) fit to collinear orders' energies, with a classical Monte Carlo", "program": "The DFT code and UppASD 6.0.2", "known_error": "On oxides and fluorides with a U it was mostly too low, and came within a quarter of the measured ordering temperature for 7 of 9 in our first test but only 1 of 11 in a second, where it gave 0.1 to 2 times the measured one, and it was far too high for a ferromagnetic iodide."}, "notes": ["The couplings are from the energies of collinear orders, with the relaxed crystal held. 14 runs were made, in cells of up to 96 atoms. The k-meshes have 8 to 16 points.", "The Curie–Weiss temperature is much rougher than an ordering temperature, and can have the wrong sign where couplings compete.", "A coupling's neighbours are the number of such pairs that an atom of its first site has, on average.", "With the same couplings, quantum spins S would have mean-field and Curie–Weiss temperatures (S + 1)/S times as large as these classical ones.", "With a U the couplings and magnons may still be too strong. Classical spins order too low, which can hide that in the temperature.", "The values leave out spin–orbit coupling.", "The remaining notes are on the crystal's structure and ground state.", "The gap in r²SCAN+U may be too narrow, but a U on Mo or W can also open a gap in a crystal that is really a metal.", "r²SCAN+U can choose the wrong magnetic order, or give one to a crystal that really has none."], "caution": "Some of these results are doubtful; see the notes after them.", "values": {"neel_temperature_K": null, "mean_field_temperature_K": null, "curie_weiss_temperature_K": 694, "model_keeps_the_order": true, "magnon_bandwidth_meV": null, "mean_spins_with_what_they_induce_μB": {"Mo": 2.0}, "chief_couplings": [{"pair": "Mo–Mo", "distance_Å": 3.69, "neighbours": 1, "spins": "parallel", "J_meV": 182.0}, {"pair": "Mo–Mo", "distance_Å": 4.8, "neighbours": 1, "spins": "parallel", "J_meV": 0.48}, {"pair": "Mo–Mo", "distance_Å": 5.22, "neighbours": 2, "spins": "opposed", "J_meV": -1.2}, {"pair": "Mo–Mo", "distance_Å": 6.6, "neighbours": 2, "spins": "parallel", "J_meV": -0.35}]}, "structure": {"cell": {"a": 14.164, "b": 14.269, "c": 6.597, "beta": 102.2}, "sites": [["Pb", "8f", 0.1258, 0.1155, 0.4587], ["Mo", "8f", 0.1332, 0.3582, 0.814], ["P", "8f", 0.1126, 0.4039, 0.3034], ["P", "8f", 0.1269, 0.1345, 0.963], ["O", "4e", 0, 0.4252, 0.25], ["O", "4e", 0, 0.6299, 0.25], ["O", "8f", 0.0447, 0.1342, 0.0824], ["O", "8f", 0.1194, 0.215, 0.8036], ["O", "8f", 0.1276, 0.0444, 0.8372], ["O", "8f", 0.1365, 0.3446, 0.4992], ["O", "8f", 0.1382, 0.3489, 0.1267], ["O", "8f", 0.1596, 0.4992, 0.3327], ["O", "8f", 0.22, 0.1488, 0.1321]], "relaxed_in": "r²SCAN+U (U = 2.7 eV on Mo)", "starting_structure": "a measured one from the Crystallography Open Database"}, "ground_state": {"method": "r²SCAN+U", "program": "dft", "energy_above_hull_meV_per_atom": 0, "magnetic_order": "antiferromagnetic"}, "notes_on_the_results": {"notes": ["They are fitted to E = −Σ J e·e over pairs of unit vectors, so a positive J favours parallel spins. There are 7 couplings, out to 6.6 Å, which take in those of longer bonds. Of the couplings, 3 are too small to tell from none, and taken as none. The fit misses the energies by 0.25 meV per spin, where those energies span 180 meV per spin.", "All of one atom's couplings add up to: Mo +184 meV. In such a sum each counts as positive where it favours this order. In the model, parallel spins lie 2.4 meV per spin above this order, with the structure held.", "This order isn't quite stable in the model, but cooling it in UppASD finds nothing that is lower by a thousandth of its energy.", "In a classical Monte Carlo (UppASD) it is disordered even at a twenty-fifth of the 713 K of mean field, so no ordering temperature or magnons are given. Its couplings of over a twentieth of the strongest join the spins only into small groups."]}, "run_times": {"this_property": ["r²SCAN+U single point, 14 runs (spin-polarised): from 23 s (48 atoms, 16 k-points) to 45 s (96 atoms, 8 k-points) on 16 vCPUs (AMD EPYC), summing to 8.5 min.", "UppASD, classical Heisenberg Monte Carlo temperature scan with the model's ground state and spin waves (8 spins and 24 couplings per cell, supercells of some thousands of spins): 14 s on 16 vCPUs (AMD EPYC).", "Together these used 2.3 vCPU-hours."]}}